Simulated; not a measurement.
{"formula": "Ba4N2IBr", "space_group": "R-3m", "property": "spin–orbit splittings at the band edges", "method": {"name": "r²SCAN with spin–orbit coupling", "program": "dft", "known_error": "In our tests on 11 semiconductors with no atom heavier than tellurium, r²SCAN's split-off energies were typically 5% under the measured ones (in Carrier and Wei, arXiv:cond-mat/0403409), while its gaps are usually too narrow, and its spin splittings have had only one test against measurement (Sakano et al., arXiv:1205.3005)."}, "notes": ["The bands, and so the gap, were made self-consistent with spin–orbit coupling, with no atom moved.", "The crystal has an inversion, which with time reversal keeps every level twofold, so no band's spins are split.", "Coordinates of k are in the reciprocal axes of the conventional cell.", "The remaining notes are on the crystal's structure and ground state.", "The gap in r²SCAN+rVV10 is typically 20 to 30% too narrow, by our tests."], "values": {"r²SCAN_gap_without_the_coupling_eV": 1.28, "r²SCAN_gap_with_the_coupling_eV": 1.27, "valence_top_at": "zone-boundary point k = (0, 0.5, 1)", "conduction_bottom_at": "zone-boundary point k = (0, 0.5, 1)", "valence_spin_splitting_meV": 0, "valence_spin_splitting_coefficient_α_eV_Å": 0, "conduction_spin_splitting_meV": 0, "conduction_spin_splitting_coefficient_α_eV_Å": 0}, "structure": {"cell": {"a": 4.144, "c": 48.453}, "sites": [["Ba", "6c", 0, 0, 0.1159], ["Ba", "6c", 0, 0, 0.3893], ["N", "6c", 0, 0, 0.2473], ["I", "3a", 0, 0, 0], ["Br", "3b", 0, 0, 0.5]], "relaxed_in": "r²SCAN+rVV10", "starting_structure": "a calculated one, made by putting other elements into a structure from the Materials Project or the Crystallography Open Database and relaxing it with the learned potential PET-OMat"}, "ground_state": {"method": "r²SCAN+rVV10", "program": "dft", "energy_above_hull_meV_per_atom": 1, "magnetic_order": "none"}, "notes_on_the_results": {"notes": ["Without the coupling, neither edge is a threefold level that lies clear of the other bands, so no split-off energy is given."]}, "run_times": {"this_property": ["r²SCAN single point, 2 runs (8 atoms): 4 s (49 k-points) and 8 s (196 k-points) on 4 vCPUs.", "r²SCAN single point with band energies, 2 runs (8 atoms, 49 k-points): 6 s (bands at 28 k-points) and 6 s (bands at 5 k-points) on 4 vCPUs (Intel Xeon).", "r²SCAN+SOC single point with band energies (8 atoms, 49 k-points, with a search for the band edges over many further k-points): 10 s on 16 vCPUs (AMD EPYC).", "Together these used 4.3 vCPU-minutes."]}}